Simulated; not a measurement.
{"property": "core-level binding energies and their shifts (XPS)", "surface": "Si(111), with one Cl on each top Si atom", "species": "InMe3 (trimethylindium), after a reaction on the surface. It is split into C2H6ClIn (with Cl from the slab, with no bond to the surface) and CH3 (bonded to the surface's Si). Within the adsorbate 1 In–C bond opened. Within the slab 1 Si–Cl bond opened.", "structure_from": "r²SCAN+rVV10 in our DFT code relaxed it, after a search with a learned potential. That search was for the whole adsorbate and met this product on the way, so other products may lie lower, and the barrier to it wasn't calculated. In that functional it lies at -1.54 eV from the clean slab and the free adsorbate.", "series": ["Core levels of the products of the adsorption of the compounds MMe3 on Si(111), with one Cl on each top Si atom, changing the central atom M", "Core levels of the products of the adsorption of InMe3 on Si(111), changing how the surface is ended"], "slab": "The slab was cut from the bulk crystal, with 3 bilayers and an H-capped back. The lowest bilayer and its H are held. Here its cell has 54 Si, 18 H, 9 Cl, In and 3 C in all, on 1.15 nm², which makes 0.87 of the added species per nm².", "definition": "A binding energy is the energy that takes one electron out of that atom's core shell, with the other electrons relaxed and the nuclei held, as in the main line of an X-ray photoelectron spectrum (XPS). It counts from the clean face's vacuum level, with the substrate's own lines held where they are on the clean face, as spectra are aligned in practice. A measured spectrum counts from the sample's Fermi level, and so lies several eV lower, so it's the distances between the lines here, the substrate's included, that compare with one. A shift is this line less the other, so that a positive one is a higher binding energy. Its initial-state part is the change in the depth of the shell's Kohn–Sham level without a hole, and its final-state part is the rest, which is negative where the hole is better screened. Satellites, multiplets and vibrations are left out.", "method": "Plane-wave PAW DFT in VASP 6.6.1, in r²SCAN, HSE06 and PBEsol, all on that one structure, with a cutoff of 450 eV, real-space projectors, Gaussian smearing of 0.05 eV, a shifted 2×2 mesh, and the Coulomb kernel cut off across the vacuum. The PAW files are Si_GW, H, Cl_GW, In_d and C. Each energy is the difference of two self-consistent total energies, with and without the hole (ΔSCF). The hole is spherical and has no spin, and the rest of the core is frozen. The runs have no spin. The electron leaves the slab. Our own classical correction turns the thin slab, with a hole in every cell, into a thick solid with one hole. It treats the hole as a charge in a layered dielectric (after Komsa and Pasquarello, Phys. Rev. Lett. 110, 095505, 2013), whose permittivity is the slab's own answer to a field in r²SCAN. With a hole the bands' fillings are held, with few or no empty bands, so VASP's warnings of too few bands and of their order are expected. The energy is minimised until a step gains under 3 meV, or for at most 16 steps (twice, if those still gain over 30), in PBEsol from the ground state's orbitals, and then in each other functional from the last one's. That aims at the state which grows out of the ground state, though where the hole pulls an empty level down, electrons can drift into it. HSE06 took one point of that mesh, plus r²SCAN's change from there to the whole mesh. Charges are Bader's, from critic2, and count the hole's own. They're only a rough guide to a shift, since a hole makes its atom's basin swell, and the border between two atoms of one element moves easily. So a species' gain of Bader electrons overstates what the hole draws from the slab, most of all where its atom is bonded to the surface. A bond here is a distance within about 0.4 Å of the sum of two covalent radii.", "scale": "The calculation gives only differences, so each functional is made to match one measured line of each element, which no shift depends on: In 3d5/2 at 443.9 eV from the Fermi level in indium (as given by the X-Ray Data Booklet), with HSE06 made to match r²SCAN on InMe3 gas instead; C 1s at 290.84 eV in CH4 gas (as given by Wang and Chong, 2025); Si 2p3/2 at 107.1 eV in SiH4 gas (our estimate from the 107.3 eV that Ozaki et al., 2016 give for Si 2p, which we take for the doublet's centre); Cl 2p3/2 at 207.39 eV in HCl gas (as given by Beach, 1985). ", "known_errors": "Our lab check was on bare and ended faces of Si, Ge, diamond and SiC, small organic molecules on Si and Ge, and bare III–V faces. r²SCAN missed 31 measured shifts between two lines of one element in one sample by 0.12 eV on average, or 25% of their mean size (HSE06 by 0.12 eV and PBEsol by 0.14 eV), and by 0.6 at most, and had the right sign in 24 of the 25 of 0.2 eV or more. It missed 6 distances between lines of unlike elements by 0.17 eV on average, or 0.06% (HSE06 by 0.16 eV and PBEsol by 0.24 eV), and by 0.3 at most. In a change of those from one species or surface to another it missed by 0.23 eV, or 25% of the changes' mean size. That met our own marks. It had no case like this one, with such a species on this sort of substrate, so these values' errors may be larger. The scale of In is set in a metallic crystal, and carries over to other materials less well. On such scales r²SCAN's binding energies of gases were off from measurements by -0.1 to +0.1 eV for Sn, -1.2 to -0.3 eV for Ti, -1.1 to -0.3 eV for Cr, +0.3 to +0.4 eV for Fe and +0.2 to +0.9 eV for Co (at most 0.3%), and no other element was tested. A distance between such a line and another element's has that error too, and shifts between like compounds should be surer. On the molecules by which we chose the PAW files, r²SCAN's shifts differed on average from those of all-electron PySCF, whose whole core relaxes, by 0.04 eV for In (2%; 3 molecules; 0.08 eV in the final-state part alone), 0.05 eV for C (1%; 10 molecules; 0.03 eV in the final-state part alone), 0.18 eV for Si (7%; 6 molecules; 0.11 eV in the final-state part alone) and 0.09 eV for Cl (3%; 7 molecules; 0.03 eV in the final-state part alone). In tests on a few insulators and semiconductors, a line moved by 0.03 eV on average and 0.16 at most with the holes twice as far apart, at the same coverage (21 holes, in PBEsol); by 0.03 eV on average and 0.10 at most with a thicker slab (9 holes, in PBEsol); by 0.01 eV on average and 0.08 at most with a finer k-mesh (15 holes, in PBEsol); by 0.03 eV on average and 0.13 at most with a cutoff of 600 eV and exact projectors (9 holes, in r²SCAN). No shift of a surface species from a free molecule was checked against measurements, and such a one also has the error of the face's vacuum level. The lines are for this coverage, and include the field of the species in the other cells. In three PBEsol tests outside metals, a quarter of the coverage moved a line by 0.14 to 0.37 eV, or 14 to 27% of the species' change to the vacuum level. A line also depends on its structure: bonds 0.02 Å shorter moved one molecule's Hf 4f by 0.22 eV.", "substrate": {"about": "Its own lines are of a hole on one atom near the clean slab's middle, which is only 6 Å under its outermost atoms, moved by their initial-state shifts to the mean of that element's atoms there.", "binding_energy_eV": {"Si 2p3/2": {"r²SCAN": 105.07, "HSE06": 105.23, "PBEsol": 105.14}}, "electronic_permittivity_in_the_slab's_middle_in_r²SCAN": 10.9, "change_of_the_vacuum_level_from_the_clean_face's_in_r²SCAN_eV": -0.03}, "lines": [{"line": "In 3d5/2", "atom": "In1", "which_is": "In in C2H6In, bonded to 2 C, and to Cl of the surface", "atoms_like_it_with_itself": 1, "bond_lengths_ang": {"C": [2.14, 2.14], "surface Cl": [2.4]}, "height_over_the_clean_face's_outermost_heavy_atom_ang": 2.8, "binding_energy_eV": {"r²SCAN": 450.21, "HSE06": 450.23, "PBEsol": 450.12}, "shifts": [{"from": "free InMe3's In bonded to 3 C", "eV": {"r²SCAN": -0.29, "HSE06": -0.26, "PBEsol": -0.38}, "initial-state_part_in_r²SCAN_eV": 0.89, "final-state_part_in_r²SCAN_eV": -1.18}], "in_r²SCAN": {"bader_charge_without_and_with_the_hole_e": [1.29, 1.67], "species'_gain_of_bader_electrons_with_the_hole": 0.26, "correction_for_the_hole's_images_already_included_eV": 3.43}}, {"line": "C 1s", "atom": "C2", "which_is": "C in CH3, bonded to 3 H, and to Si of the surface", "atoms_like_it_with_itself": 1, "bond_lengths_ang": {"H": [1.09, 1.09, 1.09], "surface Si": [1.88]}, "height_over_the_clean_face's_outermost_heavy_atom_ang": -0.1, "binding_energy_eV": {"r²SCAN": 288.82, "HSE06": 288.87, "PBEsol": 288.8}, "shifts": [{"from": "free InMe3's C bonded to 3 H and In", "eV": {"r²SCAN": -0.53, "HSE06": -0.52, "PBEsol": -0.67}, "initial-state_part_in_r²SCAN_eV": 1.07, "final-state_part_in_r²SCAN_eV": -1.6}], "in_r²SCAN": {"bader_charge_without_and_with_the_hole_e": [-0.77, -1.46], "species'_gain_of_bader_electrons_with_the_hole": 0.3, "correction_for_the_hole's_images_already_included_eV": 2.77}}, {"line": "C 1s", "atom": "C3", "which_is": "C in C2H6In, bonded to 3 H and In", "atoms_like_it_with_itself": 2, "bond_lengths_ang": {"H": [1.09, 1.09, 1.09], "In": [2.14]}, "height_over_the_clean_face's_outermost_heavy_atom_ang": 2.9, "binding_energy_eV": {"r²SCAN": 288.8, "HSE06": 288.85, "PBEsol": 288.89}, "shifts": [{"from": "free InMe3's C bonded to 3 H and In", "eV": {"r²SCAN": -0.55, "HSE06": -0.54, "PBEsol": -0.58}, "initial-state_part_in_r²SCAN_eV": 0.65, "final-state_part_in_r²SCAN_eV": -1.2}], "in_r²SCAN": {"bader_charge_without_and_with_the_hole_e": [-0.41, -1.2], "species'_gain_of_bader_electrons_with_the_hole": 0.16, "correction_for_the_hole's_images_already_included_eV": 3.47}}, {"line": "Si 2p3/2", "atom": "Si4", "which_is": "surface Si bonded to 3 Si, and to C of the species", "atoms_like_it_with_itself": 1, "bond_lengths_ang": {"Si": [2.36, 2.36, 2.36], "species C": [1.88]}, "height_over_the_clean_face's_outermost_heavy_atom_ang": -2.0, "binding_energy_eV": {"r²SCAN": 105.09, "HSE06": 105.23, "PBEsol": 105.13}, "shifts": [{"from": "the substrate's own line", "eV": {"r²SCAN": 0.03, "HSE06": 0.0, "PBEsol": 0.0}, "initial-state_part_in_r²SCAN_eV": -0.23, "final-state_part_in_r²SCAN_eV": 0.26}], "in_r²SCAN": {"bader_charge_without_and_with_the_hole_e": [1.04, -0.73], "correction_for_the_hole's_images_already_included_eV": 2.61}}, {"line": "Cl 2p3/2", "atom": "Cl5", "which_is": "surface Cl bonded to In of the species", "atoms_like_it_with_itself": 1, "bond_lengths_ang": {"species In": [2.4]}, "height_over_the_clean_face's_outermost_heavy_atom_ang": 2.9, "binding_energy_eV": {"r²SCAN": 203.08, "HSE06": 203.07, "PBEsol": 203.12}, "in_r²SCAN": {"bader_charge_without_and_with_the_hole_e": [-0.66, 0.07], "correction_for_the_hole's_images_already_included_eV": 3.45}}], "agreement_of_the_functionals": {"shifts_whose_sign_they_agree_on": 3, "shifts_whose_sign_they_disagree_on": 0, "other_shifts_within_0.1_eV_of_zero_in_one_or_more": 1, "their_mean_span": "0.09 eV, or 25% of the shifts' mean size"}, "clean_face's_top_atoms'_binding_energies_in_r²SCAN_eV": ["Cl bonded to Si, 0.0 Å deep: 204.47", "Si bonded to Cl and 3 Si, 2.1 Å deep: 105.86", "Si bonded to 4 Si, 2.8 Å deep: 104.90"], "structure": {"about": "In Å, with z along the outward normal. The atoms with lines are numbered, and the rest of the species and the slab's nearest atoms follow.", "cell_ang": [[11.531, 0.0, 0.0], [-5.766, 9.986, 0.0], [0.0, 0.0, 25.0]], "atoms": ["In1 0.00 0.00 0.00", "C2 0.02 4.82 -2.91", "C3 2.01 -0.73 0.11", "Si4 0.02 4.82 -4.79", "Cl5 0.01 2.40 0.09", "C -2.02 -0.71 0.13", "H -2.10 -1.73 -0.24", "H -2.67 -0.06 -0.45", "H -2.32 -0.68 1.17", "H 2.32 -0.72 1.16", "H 2.67 -0.07 -0.45", "H 2.08 -1.74 -0.28", "H 0.90 4.30 -2.53", "H -0.86 4.30 -2.53", "H 0.01 5.84 -2.54", "Si 0.02 2.63 -5.67", "Si -1.88 5.92 -5.66", "Si 1.91 5.92 -5.66", "Cl 1.92 1.52 -2.85", "Cl -1.89 1.52 -2.85", "Cl 3.86 4.83 -2.84", "Cl -3.82 4.83 -2.84", "Cl -1.90 8.15 -2.84", "Cl 1.95 8.16 -2.84", "Cl 0.02 -1.85 -2.84"]}, "run_times": ["the ground state of a slab in VASP, in PBEsol and then r²SCAN, with its answer to a field (85 atoms): 713 s on 16 vCPUs (AMD EPYC).", "the ground state of a slab in VASP, in PBEsol and then r²SCAN and then HSE06 (85 atoms): 671 s on 16 vCPUs (AMD EPYC).", "a core hole of a slab in VASP, in PBEsol and then r²SCAN, 5 runs (85 atoms): 258 to 341 s each on 16 vCPUs (AMD EPYC, Intel Xeon).", "a core hole of a slab in VASP, in PBEsol and then r²SCAN and then HSE06, 5 runs (85 atoms): 321 to 595 s each on 16 vCPUs (AMD EPYC)."]}